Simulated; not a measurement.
{"property": "adsorption energy", "adsorbate": "NO", "adsorbate_name": "nitric oxide", "adsorbate_formula": "NO", "surface": "bare Cu(100)", "series": ["Adsorption of light diatomic gases on bare Cu(100), changing the molecule"], "definition": "The energy of the slab with one adsorbate, less those of the relaxed clean slab and the free adsorbate, so that a negative one means binding. It has no zero-point, thermal or spin–orbit term.", "method": "Plane-wave PAW DFT, with a dipole correction and Gaussian smearing of 0.2 eV, extrapolated to none. r²SCAN+rVV10 relaxed the slabs at a cutoff of 570 eV with a shifted 2×2 mesh, and their energies are single points with a shifted 4×4 mesh. rev-vdW-DF2, vdW-DF2 and RPBE each relaxed the lowest structure and its references again, with no search of its own (so a looser form may be lower in it) and with the slab scaled to its own lattice, at 510 eV (570 for vdW-DF2). The free adsorbate is in a box, at Γ with 0.01 eV of smearing. The DFT code's cutoffs are the middle of a smooth edge, and its single points have its search for lower electronic states. The slab's runs have no spin, and that with the adsorbate was tested for a magnetic state.", "slab": "The slab was cut from the bulk crystal, with 4 atomic layers. The lowest 2 are held at the bulk's places. Its cell has 64 Cu, and one adsorbate on one side, which is 0.99 per nm².", "search": "The learned potential PET-MAD with D3 and another learned potential proposed poses from 208 starts and 24 further moves. DFT took a few steps in 9 trials, and went on to relax 2. The search was for the whole molecule, and didn't look for its reactions, whose products may lie much lower. Starts were put in contact, so a barrier may lie between the gas and a structure here.", "known_errors": "Against 21 measured energies of atoms, CH₃, CO and NO on late transition metals, most at a higher coverage than ours, r²SCAN+rVV10 failed our check. It missed them by 0.55 eV on average (23% of their mean), always binding too strongly, and changes between like cases by 0.14 eV (38%). The other methods' errors in the energies were 20% in rev-vdW-DF2, 8% in vdW-DF2 and 8% in RPBE. For CO and NO alone r²SCAN+rVV10's error was 51%, and it put CO on another site on 4 of 5 metals where it is measured on top. Against the RPA on its own structures, on Cu, Ru, Mo and TiN, r²SCAN+rVV10 bound molecules more strongly by 0.42 eV on average (44%, in 38 cases), and atoms and radicals by 0.45 eV (12%, in 17). rev-vdW-DF2 did so by 21% and 13%. In 70 random cases, two searches that were at least as thorough as this one differed by over 0.05 eV in five (by up to 1.2 eV, or about 50%), and in a sixth only one of them found a minimum with the molecule whole. So a lower structure is missed in a few per cent or more. In 25 cases, 1.3 to 2 times the area moved the energy by 0.02 eV on average (1%), and 0.19 at most. On ten metallic faces two more held layers moved CO's and O's energies by 0.06 eV on average (2%), and by 0.13 at most.", "adsorption_energy_eV": {"r²SCAN+rVV10": -1.52, "rev-vdW-DF2": -1.41, "vdW-DF2": -0.81, "RPBE": -0.82}, "agreement": "The 4 functionals agree on the sign. They span 0.71 eV, or 47% of r²SCAN+rVV10's value.", "log10_of_the_desorption_rate_per_s": {"about": "Only an estimate, which takes the binding energy for the barrier. Its prefactor of 1e15 per second is assumed, and could be off by two or three powers of ten. Each 0.1 eV of error in the energy is about another, and r²SCAN+rVV10 mostly binds too strongly, so the true rate is probably higher, and may lie outside the range. A reaction may come first.", "150 °C": {"r²SCAN+rVV10": -3, "range_over_the_functionals": [-3, 5]}, "300 °C": {"r²SCAN+rVV10": 2, "range_over_the_functionals": [2, 8]}}, "in_r²SCAN+rVV10": {"geometry": {"about": "A bond here is a distance within 0.4 Å of the sum of two covalent radii, or 0.3 Å with H.", "binding": "Its N is bonded to 4 Cu of the surface.", "bonds_to_the_surface": {"adsorbate N to surface Cu": {"ang": [2.06, 2.06, 2.07, 2.07], "bond_index_ICOBI": [0.24, 0.24, 0.24, 0.24]}}, "height_of_its_lowest_N_over_the_outermost_Cu_ang": 1.09, "its_most_changed_bonds_free_and_adsorbed_ang": {"N–O": [[1.146, 1.229]]}, "largest_move_in_the_slab_but_for_H_ang": {"Cu": 0.08}, "shortest_distance_to_its_periodic_images_ang": 10.07}, "parts_of_the_energy_eV": {"straining_the_slab": 0.07, "straining_the_adsorbate": 0.29, "joining_the_two_in_those_shapes": -1.88}, "rVV10's_term_within_the_whole_eV": -0.16, "bader_charges_e": {"net_on_the_adsorbate's_atoms": -0.72, "at_its_closest_bonds_before_and_after": {"adsorbate N": [0.45, -0.28], "surface Cu": [-0.02, 0.16]}}, "dipole_of_the_free_adsorbate_debye": 0.18, "work_function_clean_and_covered_eV": [4.66, 4.93], "d_band_centre_of_the_clean_site_from_the_fermi_level_eV": {"Cu": -2.5}, "moments_muB": {"free_adsorbate": 1.0, "clean_slab": 0.0, "slab_with_the_adsorbate": 0.0, "of_which_on_the_adsorbate_by_hirshfeld": 0.0}, "vibrations": {"about": "Harmonic and unscaled. The slab is fixed but for atoms bonded to the adsorbate (unless 6.5 or more times as heavy as their partner), so some modes are partly the slab's. The zero-point change is with all of it fixed. The adsorbed list has only modes with over 12% of their kinetic energy on the adsorbate. Modes against the surface are rough, and those under 100 cm⁻¹ aren't listed.", "free_per_cm": [1957], "adsorbed_per_cm": [1350, 361, 361, 278, 199, 199, 185, 159, 159, 114, 114, 108, 108], "change_of_zero_point_energy_on_adsorption_eV": 0.04}, "other_relaxed_structures": [{"binding": "Its N is bonded to 2 Cu of the surface; its O is bonded to 2 Cu of the surface.", "closest_bonds": ["adsorbate N to surface Cu, 1.89 Å", "adsorbate N to surface Cu, 1.89 Å"], "moment_muB": 0.65, "energy_from_the_same_zero_eV": -1.28}], "structure": {"about": "In Å, from the slab's nearest atom, with z along the outward normal.", "cell_ang": [[10.07, 0.0, 0.0], [0.0, 10.07, 0.0], [0.0, 0.0, 22.0]], "adsorbate": ["N -1.26 1.26 1.04", "O -1.26 1.26 2.27"], "nearest_atoms_of_the_slab": ["Cu 0.00 0.00 0.00", "Cu 0.00 2.52 0.00", "Cu -2.52 0.00 0.00", "Cu -2.52 2.53 0.00", "Cu -1.26 1.26 -1.88", "Cu 1.25 1.26 -1.79", "Cu -1.26 -1.25 -1.79", "Cu -1.26 3.77 -1.79", "Cu -3.77 1.26 -1.78", "Cu 2.52 0.00 -0.06"]}}, "as_the_other_functionals_relaxed_it": {"rev-vdW-DF2": {"lattice_longer_by_percent": 1.3, "bond_from_its_N_to_Cu_ang": 2.1}, "vdW-DF2": {"lattice_longer_by_percent": 5.4, "bond_from_its_N_to_Cu_ang": 2.22}, "RPBE": {"lattice_longer_by_percent": 3.2, "bond_from_its_N_to_Cu_ang": 2.15}}, "orbital_levels_from_the_vacuum_eV": {"about": "An empty level within 1.2 eV of the vacuum is left out.", "r²SCAN+rVV10": {"free_adsorbate": {"highest_filled": -4.91, "lowest_empty": -3.91}}}, "runs_below": "They are those on the slab with its adsorbate, and any that ran out of memory. The references' had like inputs, and are left out with their warnings. The first steps were stopped after six on purpose, which the DFT code can call a failure.", "run_times": ["relaxations with a learned potential, and not DFT (66 atoms): 8 s on one shared H100.", "search for poses with the learned potential PET-MAD-S 1.6.0 and D3 (66 atoms): 459 s on 16 vCPUs (AMD EPYC).", "r²SCAN+rVV10 first steps from several poses in the DFT code, 3 runs (66 atoms): 269 to 3,688 s each on 8 vCPUs (AMD EPYC, Intel Xeon).", "r²SCAN+rVV10 forces at displaced structures, for vibrations, in the DFT code (66 atoms): 2,618 s on 8 vCPUs (Intel Xeon).", "r²SCAN+rVV10 single point, 2 runs (66 atoms): 1,401 to 1,774 s each on 16 vCPUs (Intel Xeon).", "rev-vdW-DF2 relaxation (66 atoms): 147 s on 8 vCPUs (Intel Xeon).", "rev-vdW-DF2 single point (66 atoms): 113 s on 16 vCPUs (Intel Xeon).", "vdW-DF2 relaxation (66 atoms): 97 s on 8 vCPUs (AMD EPYC).", "vdW-DF2 single point (66 atoms): 87 s on 16 vCPUs (AMD EPYC).", "RPBE relaxation (66 atoms): 59 s on 8 vCPUs (AMD EPYC).", "RPBE single point (66 atoms): 96 s on 16 vCPUs (Intel Xeon)."]}